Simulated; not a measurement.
{"formula": "BaCa2PtO5", "space_group": "Immm", "property": "refractive index and optical absorption", "method": {"name": "r²SCAN by independent particles, moved to HSE06's gap, without excitons, local fields, phonons or spin–orbit coupling", "program": "dft", "known_error": "In our tests on 54 crystals with direct gaps over 1.2 eV, it missed the refractive index measured below the gap by 3% on average, while Abbe numbers were about a quarter too high, and absorption near the edge was often only half the measured."}, "notes": ["The onsets share the error of HSE06's gap. We have no test on such crystals, and in our tests on nine compounds of Pd, Pt or Ir without moments, none an oxide, fluoride or chloride, HSE06 missed the measured gap by 0.3 eV on average, either way.", "Coordinates of k are in the reciprocal axes of the conventional cell."], "caution": "Some of these results are doubtful; see the notes after them.", "values": {"refractive_index_at_long_wavelengths": 2.12, "electronic_permittivity": 4.48, "refractive_index_at_589_nm": 2.2, "refractive_index_at_589_nm_by_polarisation": {"along a": 2.2, "along b": 2.15, "along c": 2.24}, "birefringence_at_long_wavelengths": 0.083, "birefringence_at_589_nm": 0.092, "abbe_number": null, "onset_of_direct_absorption_at_1_per_μm_eV": 2.9, "onset_above_band_gap_eV": 1.28, "onset_of_direct_absorption_at_10_per_μm_eV": 3.71, "direct_absorption_at_589_nm_per_μm": 0, "efficiency_of_an_ideal_solar_cell_0.5_μm_thick_by_direct_absorption_percent": 5.0}, "structure": {"cell": {"a": 3.919, "b": 5.79, "c": 11.159}, "sites": [["Ba", "2a", 0, 0, 0], ["Ca", "4j", 0.5, 0, 0.2876], ["Pt", "2c", 0.5, 0.5, 0], ["O", "2d", 0.5, 0, 0.5], ["O", "8l", 0, 0.2346, 0.3639]], "relaxed_in": "r²SCAN", "starting_structure": "a calculated one from the Alexandria database"}, "ground_state": {"method": "r²SCAN", "program": "dft", "energy_above_hull_meV_per_atom": 33, "magnetic_order": "none"}, "notes_on_the_results": {"notes": ["Every transition is moved up by 1.28 eV, which makes the least direct gap 2.39 eV, as in HSE06. The band gap in HSE06 is 1.62 eV, and without phonons nothing is absorbed between the two.", "The transition across r²SCAN's least direct gap, at the zone-boundary point k = (0, 0.5, 0.5), is forbidden or nearly so: its Kane energy 2|p|²/m is under 0.01 eV. The first transition at that point whose mean Kane energy is 1 eV or more lies 1.44 eV higher.", "Direct absorption that is under 1 per μm, but can still matter in a thick piece, begins at the least direct gap of 2.39 eV.", "Some polarisation reaches 1 per μm at 2.56 eV, and at 3.07 eV all of them do, a spread of 0.51 eV. By axis, it is first reached at 2.94 eV along a, 2.56 eV along b and 3.07 eV along c.", "Up to 9 eV, the mean ε₂, smoothed, has peaks of 2.6 at 3.9 eV, 4.2 at 6.0 eV, 5.5 at 6.6 eV and 7.8 at 7.4 eV.", "The mean index rises by 0.0730 from 656 to 486 nm, for an Abbe number of 16.4, which doesn't count, since the crystal absorbs at or near those wavelengths.", "Sunlight (AM1.5G) offers 24.9 mA/cm² above the band gap of 1.62 eV, of which a film 500 nm thick on a mirror, with no reflection at its front, absorbs 4.3 by direct transitions. With only the radiative loss of a perfect absorber with that gap, a film's efficiency would be 5.0%. With so indirect a gap a real film also absorbs with a phonon's help, as silicon does, and could be far more efficient. That is as uncertain as the absorption near the edge.", "The shift exceeds the gap that it corrects, so the strength of the absorption near the edge is uncertain. If p, d or f levels of Pt form a band edge, spin–orbit coupling mixes them, which can brighten a weak or forbidden transition, though not one that parity forbids, and can shrink the spread between polarisations.", "The remaining notes are on the crystal's structure and ground state.", "In r²SCAN, a gap as narrow as this crystal's is often half the real one, or less."]}, "run_times": {"this_property": ["HSE06 single point with band energies (9 atoms, 135 k-points, bands at 8 k-points): 27 s on 16 vCPUs (AMD EPYC).", "r²SCAN single point with independent-particle optics, 2 runs (9 atoms, 240 k-points): 15 s (1 k-point for the optics, 33 empty bands) and 6.0 min (48 empty bands) on 4 vCPUs (AMD EPYC).", "Together these used 32 vCPU-minutes."]}}